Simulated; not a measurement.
{"formula": "TlMoBr6", "space_group": "P-1", "property": "relaxed structure and formation energy", "method": {"name": "r²SCAN+U+rVV10 (U = 2.7 eV on Mo)", "program": "our DFT code", "known_error": "On oxides and halides with a U in our tests, it missed measured formation enthalpies by 0.03 eV per atom and volumes by 2% on average. Its competing phases and elements may have used any of our builds. Put on one zero, their energies agreed within 0.13 meV per atom in nine of ten, but about one magnetic run in fifty ended in another state."}, "notes": ["DFT took every step of the relaxation. No distortion of lower symmetry was looked for, except any that an order of spins or orbitals brings, so the crystal may be unstable against one.", "The values with spin–orbit coupling rest on a further run, with no atom moved and the spins started along c. All the others leave it out. In our tests on six compounds, our DFT code and VASP differed by 0.01 eV per atom on average in the coupling's effect on the formation energy.", "The hull is built from a list of measured and predicted phases of these elements, in the same method. Most of those were relaxed by a learned potential and then loosely by DFT, which in a few left the potential's cell as it was.", "The energies of the metals with a U, and of O₂, F₂ and Cl₂, each have a shift that is fitted to measured formation enthalpies.", "A label such as Mo1 counts that element's sites, in the structure's order.", "The formation energy is relative to hcp Tl, Mo's fitted energy and solid Br₂.", "Its gap is called direct or indirect in the zone of the magnetic cell, which is twice as large as the crystal's primitive cell and folds its bands.", "r²SCAN+U+rVV10 can choose the wrong magnetic order, or give one to a crystal that really has none."], "caution": "Some of these results are doubtful; see the notes after them.", "values": {"formation_energy_eV_per_atom": -0.683, "energy_above_hull_meV_per_atom": 53, "band_gap_eV": 0.81, "gap_is_direct": false, "least_direct_gap_eV": 0.92, "density_g_per_cm3": 5.53, "volume_Å3_per_atom": 29.25, "magnetic_order": "antiferromagnetic", "kind_of_order_is_decided_in_this_method": true, "net_moment_μB_per_formula_unit": 0.0, "formation_energy_with_spin_orbit_eV_per_atom": -0.671, "band_gap_with_spin_orbit_eV": 0.81, "dimensions_of_bonding": 3, "is_polar": false, "nearest_neighbours_Å": {"Mo–Br": 2.59, "Tl–Br": 2.79}, "neighbours": {"Tl": "6 Br at 2.79 to 2.93 Å [TlBr₆ trigonal prism]", "Mo1 and Mo2": "6 Br at 2.59 to 2.64 Å [MoBr₆ octahedron, angles 84 to 96°]", "Br1, Br2, Br3, Br4, Br5 and Br6": "1 Mo at 2.59 to 2.64 Å and 1 Tl at 2.79 to 2.93 Å (Mo–Br–Tl 92 to 129°)"}, "shortest_distances_of_other_pairs_Å": {"Tl–Mo": 3.98}, "lowest_mixture_of_other_formulas": [{"formula": "MoBr3", "space_group": "R-3", "share_of_atoms": 0.5, "formation_energy_eV_per_atom": -0.895, "structure_is_by_analogy": true}, {"formula": "TlBr3", "space_group": "C2/m", "share_of_atoms": 0.5, "formation_energy_eV_per_atom": -0.577, "structure_is_by_analogy": true}], "energy_above_that_mixture_meV_per_atom": 53}, "structure": {"cell": {"a": 6.836, "b": 7.083, "c": 10.045, "alpha": 79.24, "beta": 85.15, "gamma": 78.75}, "sites": [["Tl", "2i", 0.0097, 0.3414, 0.2711], ["Mo", "1a", 0, 0, 0], ["Mo", "1h", 0.5, 0.5, 0.5], ["Br", "2i", 0.1666, 0.7415, 0.4534], ["Br", "2i", 0.1703, 0.6374, 0.0938], ["Br", "2i", 0.1997, 0.9395, 0.7755], ["Br", "2i", 0.2863, 0.1198, 0.094], ["Br", "2i", 0.3508, 0.2274, 0.4224], ["Br", "2i", 0.3552, 0.3984, 0.7463]], "relaxed_in": "r²SCAN+U+rVV10 (U = 2.7 eV on Mo)", "before_relaxation": {"source": "a calculated one from the Alexandria database", "space_group": "C2/c", "cell": {"a": 11.594, "b": 8.54, "c": 11.177, "beta": 90.18}, "sites": [["Tl", "4e", 0, 0.5117, 0.25], ["Mo", "4c", 0.25, 0.25, 0], ["Br", "8f", 0.0669, 0.1568, 0.9054], ["Br", "8f", 0.1662, 0.2012, 0.2042], ["Br", "8f", 0.1715, 0.4726, 0.5028]]}}, "notes_on_the_results": {"notes": ["The crystal's relaxation began in space group C2/c with 16 atoms in the primitive cell, and didn't keep that symmetry.", "Through its 6 Br, Tl shares edges with 2 Mo, and corners with 2 Mo. Through its 6 Br, each Mo shares edges with 2 Tl, and corners with 2 Tl.", "Started from a learned potential's guess instead, DFT relaxes the crystal into another form, which isn't clearly lower.", "Another structure of this formula, one from Alexandria in space group C2/c, lies 64 meV per atom above the crystal.", "Occupations of the d shells' natural orbitals, out of 1 for each spin, with U = 2.7 eV on Mo: Mo1, majority 0.99, 0.98, 0.94, 0.42, 0.40 and minority 0.33, 0.30, 0.10, 0.09, 0.08; Mo2, majority 0.99, 0.97, 0.94, 0.42, 0.40 and minority 0.32, 0.31, 0.10, 0.09, 0.08.", "The gap in r²SCAN+U+rVV10 may be too narrow, but a U on Mo or W can also open a gap in a crystal that is really a metal."]}, "run_times": {"relaxation_and_ground_state": ["The learned potential PET-MAD, first guess at the structure, which DFT may not use (16 atoms): 14 s on 4 vCPUs (AMD EPYC).", "Our DFT code, r²SCAN+U+rVV10 single point, 10 runs (16 atoms, 18 k-points, spin-polarised): 27 to 55 s each on 4 vCPUs (Intel Xeon), summing to 7.9 min.", "Our DFT code, r²SCAN+U+rVV10 single point, 91 runs: from 6 s (16 atoms, 48 k-points, light settings) to 17 min (64 atoms, 56 k-points, spin-polarised) on 16 vCPUs, summing to 85 min.", "Our DFT code, r²SCAN+U+rVV10 search for the lowest filling of the orbitals, 4 runs (16 atoms, spin-polarised, light settings): from 5.1 min (8 k-points) to 8.7 min (4 k-points) on 4 vCPUs (Intel Xeon), summing to 27 min.", "Our DFT code, r²SCAN+U+rVV10 search for the lowest filling of the orbitals, 2 runs (64 atoms, 3 k-points, spin-polarised, light settings): 54 s to 12 min each on 16 vCPUs (AMD EPYC).", "Our DFT code, r²SCAN+U+rVV10 relaxation, 33 runs (spin-polarised): from 15 s (16 atoms, 32 k-points, 6 steps) to 54 min (64 atoms, 64 k-points, 17 steps) on 16 vCPUs, summing to 3.0 h.", "Our DFT code, r²SCAN+U+rVV10 single point with band energies, 3 runs (32 atoms, spin-polarised): from 19 s (18 k-points, bands at 12 k-points) to 3.5 min (48 k-points, bands at 104 k-points) on 16 vCPUs, summing to 4.5 min.", "Our DFT code, r²SCAN+U+rVV10+SOC single point with band energies (32 atoms, 18 k-points, bands at 12 k-points): 77 s on 16 vCPUs (Intel Xeon).", "Together these used 78 vCPU-hours."]}}